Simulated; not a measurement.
{"formula": "BaSr4Nb5O15", "space_group": "P4/mmm", "property": "optical response and colour of a metal", "method": {"name": "r²SCAN", "program": "dft", "known_error": "In our tests on 21 metals, its reflectance near 633 nm missed the measured one by 4 percentage points in the median, but by 19 to 28 in copper, TiN and AuAl₂, and in an earlier test by 38 in VN."}, "notes": ["The spectrum is that of independent particles, without local fields or spin–orbit coupling. The free electrons' damping isn't calculated, but taken as 0.1 eV. The transitions between bands are smeared by 0.1 eV, and their lifetimes, which would smooth peaks and dips, are left out.", "A reflectance is a flat surface's at normal incidence, and the colour is that of its mirror reflection in daylight. They and ε are means over polarisations. The film is free-standing and has that mean ε, and the sunlight is AM1.5G. The sphere is far smaller than the wavelength, and a value for a range is a mean over photon energy. The dip is the lowest clear local minimum from 390 to 750 nm, and its place is only rough.", "Correlation, which makes the electrons of a narrow d band heavier, is left out, so the real plasma energies are probably lower.", "The lowest plasmon is taken as the first energy at which ε₁ rises through zero with an ε₂ under 2, or under 5 if that zero is sharp. The strongest peak of energy loss can lie far higher."], "values": {"unscreened_plasma_energy_of_free_electrons_eV": 4.73, "least_unscreened_plasma_energy_over_polarisations_eV": 4.65, "polarisation_of_plasmon_and_onset": "none, as they are those of the mean ε", "lowest_plasmon_eV": 2.21, "interband_onset_eV": null, "width_of_clear_window_above_plasmon_eV": 0.57, "reflectance_percent": {"450 nm": 6, "550 nm": 12, "633 nm": 82, "650 nm": 84}, "permittivity_at_633_nm": {"ε1": -1.5, "ε2": 0.31}, "dip_in_reflectance": {"wavelength_nm": 510, "reflectance_percent": 0}, "interband_ε2": {"0.5 eV": 1.2, "0.75 eV": 0.32, "1 eV": 0.13, "1.25 eV": 0.07, "1.5 eV": 0.03, "2 eV": 0.01, "3 eV": 0.66, "5 eV": 1.5}, "plasmonic_quality_−ε1/ε2_at_633_nm": 4.8, "colour_CIELAB": {"L*": 63, "a*": 54, "b*": 65, "C*": 85}, "sunlight_absorbed_by_an_opaque_piece_percent": 35, "daylight_through_a_10_nm_film_percent": 97, "width_of_hyperbolic_range_eV": 0.0, "absorption_of_a_small_sphere_in_water_um2_per_um3": {"400 to 700 nm": 13, "700 to 1350 nm": 52}, "mean_interband_ε2_from_800_to_2500_nm": 0.24}, "structure": {"cell": {"a": 4.048, "c": 20.264}, "sites": [["Ba", "1a", 0, 0, 0], ["Sr", "2g", 0, 0, 0.2007], ["Sr", "2g", 0, 0, 0.4002], ["Nb", "1d", 0.5, 0.5, 0.5], ["Nb", "2h", 0.5, 0.5, 0.1021], ["Nb", "2h", 0.5, 0.5, 0.3009], ["O", "1c", 0.5, 0.5, 0], ["O", "2e", 0, 0.5, 0.5], ["O", "2h", 0.5, 0.5, 0.2017], ["O", "2h", 0.5, 0.5, 0.4005], ["O", "4i", 0, 0.5, 0.1037], ["O", "4i", 0, 0.5, 0.3012]], "relaxed_in": "r²SCAN", "starting_structure": "a guess, made by putting other elements into another crystal's structure, and relaxing or resizing it with learned potentials"}, "ground_state": {"method": "r²SCAN", "program": "dft", "energy_above_hull_meV_per_atom": 2, "magnetic_order": "none"}, "notes_on_the_results": {"notes": ["The free electrons' plasma energy is 4.73 eV (4.8 across c and 4.6 along c). With the transitions between bands, the lowest plasmon lies at 2.21 eV, where the mean ε₁ rises through zero and ε₂, with the free electrons' part, is 0.22.", "Up to 8 eV, the mean ε₂ of the transitions between bands has local peaks of 0.99 at 2.8 eV and 6.8 at 6.2 eV. It is already over 1 at 0.3 eV, the lowest energy that is looked at, so no onset is given. But it falls under 1 higher up. Counting only energies below 5 eV, it stays there longest from 0.53 eV, and that stretch ends at 2.79 eV. It stays under 1 from the plasmon up to 2.79 eV, which is a clear window of 0.57 eV.", "Between 0.5 and 5 eV, a small sphere of it in water absorbs with its most prominent peak at 1.71 eV, where its cross-section for each volume is 395 μm² per μm³ and ε is −3.5 + 0.45i. The sphere's plasmon needs ε₁ near −3.5 and a small ε₂."]}, "run_times": {"this_property": ["r²SCAN single point with independent-particle optics (25 atoms, 256 k-points, 128-point k-mesh for the optics, 265 bands, k·p interpolation between the k-points): 85 s on 16 vCPUs (AMD EPYC)."]}}